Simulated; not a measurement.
{"formula": "CrOCl", "space_group": "Pmmn", "property": "the elastic constants, and the bulk, shear and Young's moduli, in HSE06+D3", "method": {"name": "small strains in HSE06, starting from the crystal as relaxed in HSE06+D3", "program": "dft", "run_in": "HSE06+D3", "as_run": ["The DFT code strained the relaxed crystal in HSE06+D3. Its stresses aren't corrected for its coarse k-mesh, since we make no such correction for a magnetic insulator."], "by_quantity": ["bulk modulus: HSE06+D3, Hill's mean"], "in_general": "The crystal is relaxed in HSE06, with D3 dispersion if its ground state is in HSE06+D3 or has layers, chains or molecules, and strained slightly along each independent direction, in its magnetic order. Each cell's atoms are relaxed on a coarse k-mesh, and r²SCAN's change of stress on a fine one corrects for that, except in magnetic, correlated or nearly gapless insulators. The moduli are Hill's means at 0 K. The DFT code relaxes the crystal and each strained cell's atoms, and gives the stresses. Our own scripts combine them and fit the constants."}, "notes": ["The DFT code strained the relaxed crystal in HSE06+D3. Its stresses aren't corrected for its coarse k-mesh, since we make no such correction for a magnetic insulator."], "caution": "Some of these results are doubtful; see the notes after them.", "structure": {"origin_choice": 2, "cell": {"a": 3.169, "b": 3.837, "c": 7.68}, "sites": [["Cr", "2a", 0.25, 0.25, 0.1084], ["O", "2b", 0.25, 0.75, 0.0538], ["Cl", "2b", 0.25, 0.75, 0.6724]], "relaxed_in": "HSE06+D3", "starting_structure": "a calculated one from the Materials Project"}, "values": {"bulk_modulus_in_HSE06+D3_in_GPa": 50, "shear_modulus_in_HSE06+D3_in_GPa": 36, "Young's_modulus_in_HSE06+D3_in_GPa": 88}, "notes_on_the_results": {"notes": ["Elastic constants in GPa (atoms relaxed under strains of about 1%, x along a and y in the plane of a and b): C₁₁ = 200, C₁₂ = 34.9, C₁₃ = 15.1, C₂₂ = 275, C₂₃ = 12.4, C₃₃ = 32.9, C₄₄ = 14.5, C₅₅ = 14.9, C₆₆ = 65.6.", "A polycrystal, by Hill's mean: bulk modulus 50.3 GPa, shear modulus 36.2 GPa, Young's modulus 87.6 GPa, Poisson's ratio 0.21. The crystal is so anisotropic that the mean is only a rough guide, since Reuss's and Voigt's bounds put the bulk modulus between 30.3 and 70.3 GPa and the shear modulus between 23.7 and 48.7 GPa."]}, "run_times": {"this_calculation": ["HSE06+D3 relaxation in a fixed cell for the elastic constants, 7 runs (6 atoms, 64 k-points, spin-polarised): from 13 s (2 steps) to 23 s (5 steps) on 16 vCPUs, summing to 2.2 min."]}}